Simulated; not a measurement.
{"formula": "NdScSb", "space_group": "I4/mmm", "property": "magnetic ground state among collinear orders", "method": {"name": "r²SCAN+rVV10", "program": "our DFT code", "known_error": "On metals with no moment on V to Ni or in an f shell in our tests, it told rightly whether a magnet has a net moment or is an antiferromagnet in 4 of 7, gave moments to 7 of 18 that have no magnetic order, and made weak magnets' moments several times too large. Its competing phases and elements may have used one too. Put on one zero, their energies agreed within 0.13 meV per atom in nine of ten, but about one magnetic run in fifty ended in another state."}, "notes": ["The moments are spins alone, and a site's is that within a sphere whose radius is about 0.4 of its atom's shortest bond.", "The values with spin–orbit coupling rest on a further run, with no atom moved and the spins started along c. All the others leave it out. That run, and the one without it on the same k-points, are VASP's in r²SCAN, since our DFT code can't add it with our PAW files that hold 4f electrons in the core. VASP's hold them there too.", "Nd is calculated as trivalent, with its 4f electrons held in the core, so their moment and levels are left out. Its PAW file is pslibrary's, regenerated with an added f projector that was set by agreement with VASP.", "The ground state's values with spin–orbit coupling are our DFT code's without it, plus the changes that VASP finds in r²SCAN, since our DFT code can't add it with our PAW files that hold 4f electrons in the core.", "r²SCAN+rVV10 can give a metal moments that are too large, or that the real one lacks, and can choose the wrong order."], "caution": "Some of these results are doubtful; see the notes after them.", "values": {"magnetic_order_without_4f_moments": "antiferromagnetic", "kind_of_order_is_decided_in_this_method": true, "net_moment_without_4f_moments_μB_per_formula_unit": 0.0, "site_moments_without_4f_moments_μB": {"Nd": [0.11, -0.11], "Sc": [0.52, -0.52], "Sb": [0.04, -0.04]}, "with_spin_orbit": {"sizes_of_spin_moments_without_4f_moments_μB": {"Sc": 0.52}}, "without_it_on_the_same_k_points": {"sizes_of_spin_moments_without_4f_moments_μB": {"Sc": 0.52}}, "list_of_orders": [{"order": "the ground state's order (spins opposed in none of the Sc–Sc pairs at 3.14 Å and all at 8.31 Å)", "energy_meV_per_magnetic_atom": -3.8}, {"order": "spins opposed in none of the Sc–Sc pairs at 3.14 Å and half at 8.31 Å", "energy_meV_per_magnetic_atom": -1.0}, {"order": "parallel spins", "energy_meV_per_magnetic_atom": 0}, {"order": "spins opposed in 1/4 of the Sc–Sc pairs at 3.14 Å and all at 8.31 Å", "energy_meV_per_magnetic_atom": 21}]}, "structure": {"cell": {"a": 4.453, "c": 16.477}, "sites": [["Nd", "4e", 0, 0, 0.1754], ["Sc", "4c", 0, 0.5, 0], ["Sb", "4e", 0, 0, 0.3735]], "relaxed_in": "r²SCAN+rVV10", "starting_structure": "a calculated one from the Materials Project"}, "ground_state": {"method": "r²SCAN+rVV10", "program": "our DFT code", "energy_above_hull_meV_per_atom": 0}, "notes_on_the_results": {"notes": ["By their coarse meshes of k-points, the list's energies can be several meV off.", "Spins are parallel out to 7.04 Å, and opposed in all of the Sc–Sc pairs at 8.24 Å and in all at 8.82 Å. The spins form alternating (001) layers, 8.2 Å apart.", "This is the lowest state found from 11 collinear starts. The list's distances and energies, per Sc, are from rougher runs with fewer k-points, on the structure relaxed from parallel spins. With the two compared states relaxed and with the full k-points, this state lies 10.3 meV per Sc below parallel spins. The list leaves out further states, from +27 up."]}}